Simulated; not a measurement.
{"formula": "K2CoS2", "space_group": "Ibam", "property": "dielectric response", "method": {"name": "r²SCAN+rVV10 finite displacements for the vibrations and the Born charges, by forces and Berry phases, and HSE06 perturbation theory for the electronic permittivity, at 0 K, in its magnetic order", "program": "dft", "known_error": "In our tests of this method on magnetic insulators in which HSE06 gave a value, most of them with a U, the electronic permittivity was typically 5% from the measured one (12 crystals, whose mean errors reached 10%), and the static one typically 7% (15, many measured at room temperature, whose mean errors reached 21%)."}, "notes": ["Perturbation theory here doesn't take r²SCAN with spin, so the electronic permittivity is HSE06's, on the same structure.", "The indices and the reflectance, at normal incidence, hold well below the gap and above the vibrations, and the polarisability is by Clausius and Mossotti's relation. A single permittivity is a mean over directions, and the single index and the reflectance follow from the mean electronic permittivity. The principal indices are listed lowest first, and the birefringence is their spread.", "Tensors have x along a and y in the plane of a and b, and a Born tensor is that of the atom at its site's listed position, with a row for each direction of the field.", "The listed frequencies are harmonic, at Γ and transverse, with each degenerate set given once. Stability away from Γ wasn't calculated.", "The remaining notes are on the crystal's structure and ground state.", "Without a U, the gap in r²SCAN+rVV10 of a compound with moments on an open d shell can be several times too narrow.", "r²SCAN+rVV10 can choose the wrong magnetic order, or give one to a crystal that really has none."], "structure": {"cell": {"a": 6.642, "b": 12.521, "c": 6.029}, "sites": [["K", "8j", 0.1629, 0.3533, 0], ["Co", "4a", 0, 0, 0.25], ["S", "8j", 0.184, 0.1008, 0]], "relaxed_in": "r²SCAN+rVV10", "starting_structure": "a calculated one from the Materials Project"}, "values": {"static_permittivity": 6.89, "electronic_permittivity": 3.77, "ionic_permittivity": 3.11, "refractive_index": 1.94, "principal_refractive_indices": [1.854, 1.859, 2.105], "birefringence": 0.251, "reflectance_below_the_gap": 0.103, "electronic_polarisability_Å3_per_formula_unit": 14.4, "static_permittivity_tensor": [[6.73, 0, 0], [0, 5.74, 0], [0, 0, 8.2]], "electronic_permittivity_tensor": [[3.46, 0, 0], [0, 3.44, 0], [0, 0, 4.43]], "born_charges_e": [{"site": "K", "mean": 1.1, "tensor": [[1.16, 0.24, 0], [0.1, 1.13, 0], [0, 0, 1.02]]}, {"site": "Co", "mean": 1.47, "tensor": [[0.93, 0, 0], [0, 0.96, 0], [0, 0, 2.52]]}, {"site": "S", "mean": -1.84, "tensor": [[-1.63, -0.49, 0], [-0.49, -1.61, 0], [0, 0, -2.29]]}], "infrared_active_frequencies_cm-1": [94, 110, 116, 143, 145, 170, 172, 270, 287, 292], "permittivity_that_each_adds": [0.11, 0.17, 0.47, 0.0, 0.76, 0.34, 0.01, 0.79, 0.21, 0.25], "other_optical_frequencies_cm-1": [98, 102, 107, 112, 121, 125, 131, 131, 132, 134, 168, 172, 255, 257, 266, 300, 317], "highest_polar_longitudinal_frequency_cm-1": 337}, "ground_state": {"method": "r²SCAN+rVV10", "program": "dft", "energy_above_hull_meV_per_atom": 0, "magnetic_order": "antiferromagnetic"}, "notes_on_the_results": {"notes": ["Of the 3.11 that the ions add to the mean permittivity, 0.79 comes from the vibration at 270 cm⁻¹ (kinetic energy 55% S and 44% Co), 0.76 from that at 145 cm⁻¹ (53% K and 45% S) and 0.47 from that at 116 cm⁻¹ (60% K, 26% Co and 13% S). The lowest vibration that adds 0.1 or more is at 94 cm⁻¹ (83% K and 13% Co), and adds 0.11. The polar vibrations' mean frequency, weighted by what each adds and taken over inverse squares, is 158 cm⁻¹.", "The lowest optical vibration's kinetic energy is 83% K and 13% Co, and the highest one's 71% S and 29% Co.", "The structure's symmetry forbids piezoelectricity.", "For comparison, the crystal was relaxed again and calculated wholly in PBEsol, with a U of 3.32 eV on Co, without dispersion forces. Its volume there is 0.4% larger. Its gap on the k-mesh is then 2.22 eV. That gives a mean electronic permittivity of 4.48 and a static one of 8.30, with the lowest vibration at 86 cm⁻¹. That relaxation, and any run in PBEsol with phonons or Berry phases, count in this record's times, but not in its values."]}, "run_times": {"this_property": ["r²SCAN+rVV10 finite-difference Γ-point phonons with their ground state (10 atoms, 72 k-points, spin-polarised): 28 min on 16 vCPUs (Intel Xeon).", "r²SCAN+rVV10 single point with Berry-phase polarisation (10 atoms, 5×5×5 k-mesh, spin-polarised): 38 s on 4 vCPUs (Intel Xeon).", "r²SCAN+rVV10 single point with Berry-phase polarisation, 10 runs (10 atoms, 5×5×5 k-mesh, spin-polarised): 15 to 42 s each on 16 vCPUs (Intel Xeon), summing to 4.8 min.", "HSE06 single point (10 atoms, 16 k-points, spin-polarised): 18 s on 16 vCPUs (Intel Xeon).", "HSE06 DFPT permittivity and Born charges with their ground state (10 atoms, 16 k-points, further k-points of its own for the field's response, spin-polarised): 3.5 min on 32 vCPUs (Intel Xeon).", "PBEsol+U single point, 5 runs (10 atoms, spin-polarised): from 7 s (3×3×3 k-mesh, light settings) to 17 s (147 k-points) on 4 vCPUs (AMD EPYC), summing to 47 s.", "PBEsol+U search for the lowest filling of the orbitals, 2 runs (10 atoms, 16 k-points, spin-polarised, light settings): 7 to 9 s each on 4 vCPUs (AMD EPYC).", "PBEsol+U relaxation (10 atoms, 48 k-points, spin-polarised, 5 steps): 16 s on 4 vCPUs (AMD EPYC).", "PBEsol+U single point with band energies, 2 runs (10 atoms, 147 k-points, spin-polarised): 16 s (bands at 50 k-points) and 18 s (bands at 64 k-points) on 16 vCPUs (AMD EPYC).", "PBEsol+U DFPT Γ-point phonons, permittivity and Born charges with their ground state (10 atoms, 72 k-points, further k-points of its own for the field's response, spin-polarised): 3.1 min on 16 vCPUs (Intel Xeon).", "Together these used 12 vCPU-hours."]}}